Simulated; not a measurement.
{"formula": "LiNbO3", "space_group": "R3c", "property": "the electronic and static permittivities, Born charges and optical vibrations at Γ", "method": {"name": "the dielectric response, starting from the crystal as relaxed in B3LYP", "program": "our DFT code", "run_in": "B3LYP", "as_run": ["Our DFT code calculated the response to a field and the vibrations at Γ by perturbation theory in B3LYP, for the relaxed crystal. The force constants come from a coarser k-mesh than usual, and are corrected by the change that r²SCAN shows between the two."], "by_quantity": ["birefringence: B3LYP, of the electrons alone, at long wavelengths; in size", "refractive index: B3LYP, of the electrons alone, at long wavelengths"], "in_general": "Perturbation theory gives the electronic permittivity and, except in most magnets, the Born charges. Where it can't take the ground state's functional, another stands in. Harmonic vibrations give the ions' part. Against measurements, r²SCAN's electronic permittivity was typically 5% off (HSE06's 2%), at worst 31% high or 66% low, and the top frequency 3%. Across 120 crystals, r²SCAN's static permittivity was typically 4% off below 20, and 21% above. Our DFT code gives the electrons' response and force constants. A repeat uses VASP. Our own scripts take slopes where runs give only forces or Berry phases, impose symmetry and sum rules, find the modes, and apply Gonze and Lee's formulas."}, "notes": ["Our DFT code calculated the response to a field and the vibrations at Γ by perturbation theory in B3LYP, for the relaxed crystal. The force constants come from a coarser k-mesh than usual, and are corrected by the change that r²SCAN shows between the two."], "structure": {"cell": {"a": 5.173, "c": 13.986}, "sites": [["Li", "6a", 0, 0, 0], ["Nb", "6a", 0, 0, 0.2199], ["O", "18b", 0.0472, 0.3413, 0.283]], "relaxed_in": "B3LYP", "starting_structure": "a measured one from the Crystallography Open Database"}, "values": {"electronic_permittivity": 4.53, "static_permittivity": 36.7, "refractive_index": 2.127, "birefringence": 0.067, "lowest_optical_vibration_at_Γ_in_cm⁻¹": 145, "highest_vibration_at_Γ_without_the_longitudinal_shift_in_cm⁻¹": 894, "highest_vibration_at_Γ_with_the_longitudinal_shift_in_cm⁻¹": 894}, "notes_on_the_results": {"notes": ["Electronic permittivity ε∞, with the ions held: 4.62 in the plane of a and b and 4.34 along c, with a mean of 4.53. Well below the gap and above the vibrations, the mean gives a refractive index of 2.127, and the birefringence is 0.067, with the lower index for a field along c.", "Born charges in e, as means over directions: Li +1.16, Nb +6.82, O −2.66 (principal values −5.05, −1.56 and −1.37). For a shift and a field along c they are +1.04, +6.32 and −2.46.", "Static permittivity, with the ions free and the cell held: 43.2 in the plane of a and b and 23.6 along c, with a mean of 36.7. Of the 32.1 that the ions add to the mean, 14.4 comes from the vibration at 145 cm⁻¹ (kinetic energy 73% O and 21% Nb), 5.36 from that at 250 cm⁻¹ (75% O and 21% Li) and 3.19 from that at 265 cm⁻¹ (63% O and 30% Nb). The polar vibrations' mean frequency, weighted by what each adds and taken over inverse squares, is 187 cm⁻¹.", "Optical vibrations at Γ, without the longitudinal shift, run from 145 to 894 cm⁻¹, and number 27. The lowest one's kinetic energy is 73% O and 21% Nb, and the highest one's 98% O. With the field that a long polar wave brings, the polar vibrations reach 869 cm⁻¹ at most, so the highest frequency is still the 894 of one that isn't polar."]}, "run_times": {"this_calculation": ["Our DFT code, B3LYP DFPT Γ-point phonons with their ground state (10 atoms, 4×4×4 k-mesh): 3.2 min on 16 vCPUs (AMD EPYC).", "Our DFT code, r²SCAN DFPT Γ-point phonons with their ground state (10 atoms, 4×4×4 k-mesh): 90 s on 4 vCPUs (AMD EPYC).", "Our DFT code, r²SCAN DFPT Γ-point phonons with their ground state (10 atoms, 108 k-points): 69 s on 16 vCPUs (Intel Xeon).", "Our DFT code, B3LYP single point (10 atoms, 3×3×3 k-mesh): 5 s on 16 vCPUs (AMD EPYC).", "Our DFT code, B3LYP DFPT permittivity and Born charges with their ground state, 2 runs (10 atoms): 81 s (3×3×3 k-mesh) and 2.4 min (108 k-points) on 16 vCPUs (Intel Xeon).", "Together these used 2.3 vCPU-hours."]}}